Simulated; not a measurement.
{"formula": "Be4Si2O7(OH)2", "space_group": "Cmc2_1", "property": "relaxed structure and ground state", "method": {"name": "rVV10", "program": "VASP 6.6.1", "in_general": "The crystal is relaxed with density functional theory in VASP, a plane-wave PAW code, using rVV10, a nonlocal van der Waals functional, with spin. DFT starts from a learned potential's guess (PET-MAD or PET-OMat) where that lies near the starting structure, and from the starting structure too where the guess goes far. A few collinear magnetic orders are tried wherever a moment survives, and the relaxation keeps the starting symmetry unless such an order lowers it. All this is at 0 K, for perfectly ordered crystals, without zero-point energy, spin–orbit coupling or a Hubbard U. VASP gives the energies, forces and stresses, and our own optimiser moves the atoms and the cell, with the stress corrected for the finite cutoff."}, "values": {"volume_Å3_per_atom": 9.08, "density_g_per_cm3": 2.56, "formation_energy_eV_per_atom": -2.597, "band_gap_eV": 5.59, "least_direct_gap_eV": 5.77, "magnetic_order": "none"}, "structure": {"cell": {"a": 8.761, "b": 15.286, "c": 4.609}, "sites": [["Be", "8b", 0.1714, 0.0537, 0], ["Be", "8b", 0.1729, 0.279, 0.4953], ["H", "4a", 0, 0.1363, 0.7909], ["H", "4a", 0, 0.1971, 0.279], ["Si", "8b", 0.1743, 0.3866, 0.9966], ["O", "4a", 0, 0.0922, 0.9447], ["O", "4a", 0, 0.2407, 0.4348], ["O", "4a", 0, 0.419, 0.9309], ["O", "8b", 0.2044, 0.2903, 0.8453], ["O", "8b", 0.2061, 0.0429, 0.3503], ["O", "8b", 0.2076, 0.3758, 0.3459]], "relaxed_in": "rVV10", "starting_structure": "a measured one from the Crystallography Open Database", "before_relaxation": {"space_group": "Cmc2_1", "cell": {"a": 8.713, "b": 15.268, "c": 4.568}, "sites": [["Be", "8b", 0.1726, 0.0525, 0], ["Be", "8b", 0.1736, 0.2798, 0.4947], ["H", "4a", 0, 0.1325, 0.7968], ["H", "4a", 0, 0.2006, 0.2641], ["Si", "8b", 0.1749, 0.3859, 0.9978], ["O", "4a", 0, 0.0876, 0.9416], ["O", "4a", 0, 0.2447, 0.4315], ["O", "4a", 0, 0.4153, 0.9354], ["O", "8b", 0.2062, 0.2909, 0.845], ["O", "8b", 0.2095, 0.043, 0.3503], ["O", "8b", 0.2101, 0.3757, 0.3438]]}}, "measured": ["Measured at an unlisted temperature: a = 8.713 Å, b = 15.268 Å and c = 4.568 Å (Downs and Ross, American Mineralogist 72, 979, 1987; COD 9001104). The relaxed volume is 1.6% larger. In the measured cell, the relaxed fractional coordinates put every atom within 0.09 Å of its measured place."], "notes_on_the_results": {"notes": ["Relaxed Be₄Si₂O₇(OH)₂: space group Cmc2_1, 34 atoms in the primitive cell, 9.08 Å³ per atom, 2.56 g/cm³", "Neighbours: Be1 and Be2 have 4 O at 1.63 to 1.67 Å [BeO₄ tetrahedron, angles 106 to 115°]. H1 has 1 O at 0.98 Å, and faces 1 O at 2.29 Å (O–H···O 179°). H2 has 1 O at 0.98 Å, and faces 1 O at 2.22 Å (O–H···O 177°). Si has 4 O (1 at 1.63, 1 at 1.64 and 2 at 1.65 Å) [SiO₄ tetrahedron]. O1 and O2 have 1 H at 0.98 Å and 2 Be at 1.63 to 1.65 Å (Be–O–Be 134°). O3 has 2 Si at 1.63 Å (138° apart). O4, O5 and O6 have 2 Be at 1.65 to 1.67 Å and 1 Si at 1.64 to 1.65 Å. The shortest Be–Si distance is 2.81 Å, Be–Be 2.81 Å and Si–Si 3.05 Å.", "Formation energy: −2.597 eV per atom, from hcp Be (space group P6_3/mmc), H₂ molecules, Si (space group Fd-3m) and O₂ molecules.", "Magnetism: no moments survive from a start with parallel spins.", "Band gap (rVV10): 5.59 eV, indirect, from a point near k = (0.5, 0.04, 0.41) to Γ. The least direct gap is 5.77 eV, at Γ. Here k is in the reciprocal axes of the conventional cell."]}, "run_times": {"this_calculation": ["The learned potential PET-MAD, first guess at the structure, which DFT may not use (34 atoms): 13 s on 4 vCPUs (AMD EPYC).", "VASP, rVV10 single point, 2 runs (34 atoms): 64 s (16 k-points, spin-polarised, light settings) and 2.9 min (64 k-points) on 32 vCPUs (AMD EPYC).", "The learned potential PET-OMat, finite-difference Hessian to precondition DFT's relaxation (34 atoms): 15 s on 4 vCPUs (AMD EPYC).", "VASP, rVV10 relaxation (34 atoms, 16 k-points, 3 steps): 4.2 min on 32 vCPUs (AMD EPYC).", "VASP, rVV10 single point with band energies (34 atoms, 32 k-points, bands at 92 k-points): 3.8 min on 32 vCPUs (AMD EPYC).", "Together these used 6.4 vCPU-hours."]}}